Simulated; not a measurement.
{"step": "MoCl4* + SiH3* → MoCl3* + SiH3Cl*", "face": "Mo₅Si₃(110)", "about": "Part of a network of reactions for the thermal atomic layer deposition of Mo5Si3 on itself. The slab was cut from the crystal at rev-vdW-DF2's lattice (a = 9.661, c = 4.905 Å), and is 6.8 Å thick, with its lowest 39% of atoms held and Si outermost. In rev-vdW-DF2 it had the lowest surface energy of 18 endings of 3 low-index faces that aren't polar, each in its smallest cell, at chemical potentials midway between those of the film's equilibria with its two neighbouring solids. In rev-vdW-DF2's tests of this slab with Cl, CO and an adatom, a finer k-mesh than the energies' moved an energy of adsorption by up to 0.01 eV (0.7%), a wider cell (where the site was the same) by 0.010 eV (0.5%), and more held layers by 0.11 eV (5.8%), where the percentages are of those energies' mean size.", "method": "Plane-wave PAW DFT in our DFT code. rev-vdW-DF2 made the structures and vibrations, from starts that learned potentials proposed, and r²SCAN+rVV10, optB88-vdW and RPBE are single points on those structures. optB88-vdW is close kin to rev-vdW-DF2, so their agreement shows little, and RPBE has no dispersion, so it binds large fragments too weakly. A star marks what is adsorbed. Each fragment is alone in its cell on a clean face, where a film that grows is crowded and rough. Energies are electronic, with no zero-point energy unless they say so. The slab is Mo30Si24, with its lowest 21 atoms held, in a cell of 1.01 nm² by 22.5 Å, with a dipole correction. Its k-mesh is 2×2 shifted for structures and 3×3 for energies, which are extrapolated from a Gaussian smearing of 0.2 eV. Each energy had a search for lower electronic states. rev-vdW-DF2's also tested for a magnet, and the other methods have spin only where it found one. Wavenumbers are with the slab held still, so by the reduced mass the stretch of a bond to one of its atoms is too low, by up to about half where that atom is much the lighter. Reactants and products are each at their lowest found, and apart, from runs that aren't among those timed here. For a metal complex that any cycle doses, a whole silane, H2, O2, O3 and N2O, that is only among the forms in which it lands from the gas. Atoms count as bonded within 1.22 times the sum of their covalent radii plus 0.1 Å, and hollows of different stacking aren't told apart.", "search": "The learned potential PET-MAD began 36 scans and 80 guesses with the bonds half made, and refined the lowest, which it also tried at 24 other places. Another learned potential climbed from 32 copies of the lowest tops. A second search began from a low pose of MoCl4* that DFT had relaxed. DFT tried 1 of the lowest paths, and a lower one may exist. Moves between sites and conformers are taken to be faster than the step. One calculator jumped between all these structures, which is the likely cause of any warning on its trajectory's energy.", "known_errors": ["Against 15 barriers of small molecules on Ru, Rh, Ir and NiAl, derived from measurements (three are those of functionals that match molecular beams, one of them RPBE), the mean absolute error was 0.41 eV (46% of the mean size) in rev-vdW-DF2, 0.50 (55%) in r²SCAN+rVV10, 0.35 (39%) in optB88-vdW and 0.16 (18%) in RPBE. On average rev-vdW-DF2 put the 7 from the gas 0.56 eV (77%) too low, the 5 splittings on the surface 0.29 eV (31%) too low and the 3 recombinations 0.28 eV (22%) too high. In rev-vdW-DF2, 29 differences between them of over 0.2 eV (0.87 on average) were 58% off, and 86% had the right sign. So rev-vdW-DF2 missed our pass mark (0.2 eV and 25%, with differences under 50% off and 85% right in sign). RPBE met it. Trends between faces are barely tested. No measured case had a halogen, a precursor or a large ligand, or was on Mo or a silicide.", "In all 26 whole reactions that were checked against tabulated enthalpies (of metal halides, carbonyls and RuO₄), all four methods put the way from the gaseous precursor to the film too far uphill, by a mean 1.6 to 1.9 eV a molecule (47% to 57% of the mean size). Their spread doesn't show this error, and how it's shared among the steps is unknown.", "A random 162 steps were searched again on PET-MAD alone, about three times as hard and from another seed. In rev-vdW-DF2 its top was over 0.1 eV lower (about 14% of a typical barrier) in 24, and that much higher in 11. Only 10 of the lower ones were converged saddles that lead to the products, and those were at most 0.5 eV lower.", "As a test of the program alone, VASP made r²SCAN+rVV10 single points on the same structures for 1099 steps of smaller fragments without spin. Its barriers differed from our DFT code's by a mean 0.004 eV (0.6% of their mean size), and by at most 0.03."], "outcome": "The top is a saddle that was converged on DFT's forces, with a negative curvature along its mode. DFT relaxations from its two sides gave the structures before and after it. Those could stop at 0.05 eV/Å, so either may be a shelf and no true minimum.", "top_above_the_reactants_eV": {"rev-vdW-DF2": 1.38, "r²SCAN+rVV10": 1.35, "optB88-vdW": 1.35, "RPBE": 1.28, "range": "0.10 eV, 7% of their mean size (0.03 eV without RPBE)"}, "reaction_energy_eV": {"rev-vdW-DF2": -0.49, "r²SCAN+rVV10": -0.57, "optB88-vdW": -0.44, "RPBE": -0.62, "range": "0.18 eV, 34% of their mean size (0.13 eV without RPBE)", "signs": "agree"}, "rates": {"about": "By transition-state theory, at kT/h over the highest in free energy of the top and the two sides, with no tunnelling, diffusion or count of equivalent paths. Where two fragments meet, a constant is per site, and is to be multiplied by both coverages. The adsorbate's atoms vibrate harmonically on a rigid slab, with imaginary modes and those under 50 cm⁻¹ raised to that, which understates the entropy of what is loosely bound.", "°C": [200, 300, 400], "forward": {"rev-vdW-DF2_zero_point_change_to_the_top_eV": -0.06, "rev-vdW-DF2_prefactor_over_the_top_at_300_°C_per_s": "8.4e+12", "log10_rate_constant_per_s": {"rev-vdW-DF2": [-1.2, 1.3, 3.1], "r²SCAN+rVV10": [-0.9, 1.6, 3.3], "optB88-vdW": [-0.9, 1.6, 3.3], "RPBE": [-0.1, 2.2, 3.8], "range": [1.1, 0.9, 0.7], "range_without_RPBE": [0.3, 0.3, 0.2]}}, "backward": {"rev-vdW-DF2_zero_point_change_to_the_top_eV": -0.04, "rev-vdW-DF2_prefactor_over_the_top_at_300_°C_per_s": "3.4e+12", "log10_rate_constant_per_s": {"rev-vdW-DF2": [-7.0, -3.6, -1.2], "r²SCAN+rVV10": [-7.6, -4.0, -1.5], "optB88-vdW": [-6.2, -2.9, -0.6], "RPBE": [-7.3, -3.8, -1.3], "range": [1.4, 1.1, 0.9], "range_without_RPBE": [1.4, 1.1, 0.9]}}}, "in_rev-vdW-DF2": {"apart": {"MoCl4*": "Mo to 3 Mo and 3 Si; Cl to 1 Si; Cl to 2 Mo (×2)", "SiH3*": "Si to 2 Mo; H to 1 Mo", "MoCl3*": "Mo to 3 Mo and 3 Si; Cl to 2 Mo (×2)", "SiH3Cl*": "Si to 2 Mo; H to 1 Mo (×2)"}, "along_the_path": {"before": {"eV_against_the_top_on_the_structures_mesh": -0.21, "parting_Mo1–Cl4_Å": 2.38, "forming_Cl4–Si6_Å": 3.22, "bonded": "Mo to 1 Mo and 2 Si; Cl to 2 Mo; Si to 2 Mo and 1 Si; H to 1 Mo (×2)"}, "top": {"eV_against_the_top_on_the_structures_mesh": 0.0, "parting_Mo1–Cl4_Å": 2.53, "forming_Cl4–Si6_Å": 2.51, "bonded": "Mo to 1 Mo and 2 Si; Cl to 2 Mo; Si to 2 Mo and 1 Si; H to 1 Mo (×2)"}, "after": {"eV_against_the_top_on_the_structures_mesh": -0.33, "parting_Mo1–Cl4_Å": 4.19, "forming_Cl4–Si6_Å": 2.09, "bonded": "Mo to 1 Mo and 2 Si; Cl to 2 Mo; Si to 2 Mo; H to 1 Mo; H to 1 Mo and 1 Si"}}, "at_the_top": {"bonds_to_the_slab_Å": {"Mo1–Si(s)": [2.45, 2.48], "Mo1–Mo(s)": [2.89], "Cl3–Mo(s)": [2.55, 2.6], "Si6–Mo(s)": [2.43, 2.59], "Si6–Si(s)": [2.88], "H7–Mo(s)": [1.83], "H8–Mo(s)": [1.75]}, "own_bonds_Å": {"Mo1–Cl2": 2.32, "Mo1–Cl3": 2.48, "Mo1–Cl4": 2.53, "Mo1–Cl5": 2.37, "Cl4–Si6": 2.51, "Si6–H7": 1.65, "Si6–H9": 1.49}, "bader_charge_e": -1.13, "bader_charges_e": {"Mo1": 1.03, "Cl2": -0.5, "Cl3": -0.56, "Cl4": -0.6, "Cl5": -0.51, "Si6": 1.43, "H7": -0.54, "H8": -0.3, "H9": -0.58}, "work_function_eV": {"clean": 4.92, "with_it": 5.35}, "d_band_centre_of_the_bonded_atoms_when_clean_eV": -0.32, "moment_of_the_cell_μB": 0.57, "largest_move_of_a_slab_atom_Å": 0.28, "wavenumbers_cm-1": "37i 49 68 79 92 109 129 134 147 155 165 185 205 236 258 286 314 345 360 507 544 593 775 1326 1488 1726 2155", "structure_Å": "Mo1 0.00 0.00 1.82; Cl2 -1.60 -0.86 3.25; Cl3 1.98 1.39 1.25; Cl4 -0.99 2.29 2.26; Cl5 1.57 -1.63 2.53; Si6 -1.49 4.50 1.20; H7 -3.06 4.05 0.98; H8 -1.50 6.41 0.85; H9 -1.61 4.87 2.63; Mo(s) 0.72 0.65 -0.91; Si(s) 0.14 -1.74 0.07; Si(s) -1.67 -0.12 0.03; Mo(s) 2.50 2.56 -0.96; Si(s) -0.15 3.23 -1.01; Mo(s) -0.99 5.88 -0.74; Mo(s) -2.96 3.87 -0.83"}}, "doubts": ["Some of these results are doubtful; see the notes after them."], "notes_on_the_results": {"doubts": ["MoCl4* is 0.79 eV higher in rev-vdW-DF2 in the lowest pose found with no bond past the usual limit."]}, "run_times": ["a search for a fragment's poses with the learned potential PET-MAD (59 atoms): 759 s on 16 vCPUs (AMD EPYC).", "a search for a step's saddles with the learned potential PET-MAD, 2 runs (63 atoms): 1,256 to 2,889 s each on 16 vCPUs (AMD EPYC, Intel Xeon).", "rev-vdW-DF2 search for a saddle and its ends in our DFT code, with the learned potential PET-MAD choosing the steps, 2 runs (63 atoms): 2,648 to 4,246 s each on 16 vCPUs (AMD EPYC, Intel Xeon).", "rev-vdW-DF2 relaxation of a slab in our DFT code (54 atoms): 20 s on 16 vCPUs (AMD EPYC).", "rev-vdW-DF2 single point on a slab in our DFT code, with a search for lower electronic states, 3 runs (54 to 63 atoms): 14 to 482 s each on 16 vCPUs (AMD EPYC, Intel Xeon).", "r²SCAN+rVV10 single point on a slab in our DFT code, with a search for lower electronic states, 2 runs (54 to 63 atoms): 105 to 359 s each on 16 vCPUs (AMD EPYC, Intel Xeon).", "optB88-vdW single point on a slab in our DFT code, with a search for lower electronic states, 2 runs (54 to 63 atoms): 19 to 310 s each on 16 vCPUs (AMD EPYC).", "RPBE single point on a slab in our DFT code, with a search for lower electronic states, 2 runs (54 to 63 atoms): 16 to 315 s each on 16 vCPUs (AMD EPYC, Intel Xeon).", "searches for saddles and their ends with a learned potential, and not DFT (63 atoms): 8 s on one shared H100.", "rev-vdW-DF2 force constants of an adsorbate by finite differences in our DFT code, 2 runs (63 atoms): 624 to 1,065 s each on 16 vCPUs (Intel Xeon)."]}